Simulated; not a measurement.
{"formula": "Ir2InAl", "space_group": "P4/mmm", "property": "Bader charges", "method": {"name": "r²SCAN, with Bader's analysis of the density", "program": "our DFT code", "known_error": "In our tests on over 100 crystals, our DFT code's and VASP's mean charges of an element differed by 0.01 e in the median, and by about 0.3 e at most, in perchlorates, where our DFT code's match a calculation with all the electrons."}, "notes": ["A Bader charge is not an oxidation state: in a salt it's usually smaller, and in an alloy it also counts how the atoms share the space.", "Our own script averages the atoms' charges, and gives any maximum of the density on a bond between two like atoms of a non-metal or metalloid to those atoms.", "Electrons between the atoms, as in an electride, count as an atom's unless the density has a maximum there.", "The values leave out spin–orbit coupling."], "values": {"mean_charges_e": {"Ir": -1.56, "In": 0.84, "Al": 2.27}, "mean_basin_volumes_Å3": {"Ir": 21.1, "In": 13.9, "Al": 4.2}}, "structure": {"cell": {"a": 2.987, "c": 6.772}, "sites": [["Ir", "2g", 0, 0, 0.279], ["In", "1c", 0.5, 0.5, 0], ["Al", "1d", 0.5, 0.5, 0.5]], "relaxed_in": "r²SCAN", "starting_structure": "a calculated one from the Alexandria database"}, "ground_state": {"method": "r²SCAN", "program": "our DFT code", "energy_above_hull_meV_per_atom": 42, "magnetic_order": "none"}, "run_times": {"this_property": ["Our DFT code, r²SCAN single point with Bader charges (4 atoms, 3,388 k-points): 17 s on 4 vCPUs (AMD EPYC)."]}}